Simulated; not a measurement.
{"film": "amorphous MgSiO₃", "guest": "Hf", "charge": "+4", "method": "Plane-wave PAW DFT in our DFT code, at Γ, in fixed periodic cells with one added atom of the guest. Many starts were proposed by a learned potential, and r²SCAN found every structure here, with a cutoff of 330 eV, coarse grids and a held total spin. Energies are single points at those structures, with a free spin and the program's search for lower electronic states, in r²SCAN, r²SCAN+rVV10 and PBEsol at 570 eV, and in HSE06 and DD-PBE0 at 510 eV. (The cutoffs are smooth, and the program's warnings quote their upper ends, 10% higher.) Another method may prefer another site, spin or path than r²SCAN's. DD-PBE0 is PBE0 with 1/ε∞ of exact exchange, here 0.4. A full shell with a wide gap was tested for a magnetic state only in r²SCAN. There is no spin–orbit coupling, and no thermal or zero-point term. A cell's highest filled and lowest empty Kohn–Sham levels are given where they lie at the guest, shifted for its images, which can put them outside the gap.", "cells": "The film is modelled by 5 periodic cells, with no surface, which were chosen from 8 for a low energy and a wide gap. They were quenched from the melt, with springs to keep hot anions from pairing: 5 by the learned potential NEP89, under 1 GPa, at a median of about 9 K/ps. The learned potential PET-MAD-S 1.6 then annealed each briefly and kept whichever of 210 or more local disturbances lowered it, and r²SCAN+rVV10 relaxed it to zero stress. This record uses 2 of them.", "check_against_measurements": "This film and charge haven't been checked. In the method's main check, which it missed, singly charged ions' barriers in SiO₂ and As₂Se₃ were about a quarter too low. Six looser comparisons were from 56% too low to 31% too high, and four disputed or doubtful measurements were missed by factors of 2 to 9.", "known_errors": "Cells' barriers scatter by a median 21% of their mean. A missed chain leaves a barrier too high, and a missed site too low. Searched twice as hard from another seed, 11 barriers under 2.8 eV moved by a mean of 7% (37% at worst). Higher ones are usually too high: 11 moved by a mean of 12% (39% at worst), mostly downwards. The RPA, at r²SCAN's structures, differed from 113 full shells' barriers by a mean of 4%, and VASP's r²SCAN from 14 barriers by 1%. In cells four times as large, 9 barriers at charge +1 moved by a mean of 1.4%, and 3 other saddles weren't found again. Real films have rarer and deeper traps, and other defects, than a few small cells do.", "film_alone": {"atoms_in_a_cell": {"Mg": 22, "O": 66, "Si": 22}, "density_g_per_cm3": 2.81, "r²SCAN_permittivity_at_Γ_as_a_median_of_three_cells": {"static": 7.14, "optical": 2.53}, "gap_at_Γ_eV": {"r²SCAN": 4.49, "r²SCAN+rVV10": 4.39, "PBEsol": 3.8, "HSE06": 5.57, "DD-PBE0": 7.84}}, "definitions": "A cell's barrier is the highest top on the lowest chain of hops found that takes the guest from its lowest site to a site at least 10 Å away, and counts from the lowest site. The search, in r²SCAN, pulled the guest from the low sites in many directions, ran elastic bands between some of them, converged the saddles that mattered, and relaxed to both sides of each. The other methods were run only at the first site and r²SCAN's one or two highest tops, so they can miss their own highest. It's that atom's own barrier, with no field and no other defect. The charge is the whole cell's, and the barrier has no correction for its images. The film's strain energy is that of its atoms as they stand, with the guest taken away, over the untouched film. Its lasting change compares the last site with the first, each emptied and relaxed. Two of the film's atoms count as bonded up to 0.33 Å over their covalent radii's sum, unless both are Si, Ge, B or P and they share two or more N, O or C neighbours. A bond is listed as broken or made only if their distance also changes by over 0.5 Å, and a metal's contacts with metals, Si or Ge aren't listed.", "this_charge's_mean_energy_over_the_stablest_at_mid-gap_eV": {"r²SCAN": 0.0, "HSE06": 0.0}, "mean_barrier_eV": {"r²SCAN": 6.98, "r²SCAN+rVV10": 6.98, "PBEsol": 6.58, "HSE06": 6.95, "DD-PBE0": 7.1}, "methods_spread_percent_of_r²SCAN's": 7, "methods_agree_on_the_cells'_order": true, "rates": {"about": "log₁₀ of the rate a second of such a move, from each method's mean barrier, with an assumed prefactor of 10¹³ a second, no field, and the film and the charge unchanged. An error of 0.2 eV is 1.5 powers of ten at 400 °C.", "100 °C": {"r²SCAN": -81.3, "r²SCAN+rVV10": -81.3, "PBEsol": -75.9, "HSE06": -80.9, "DD-PBE0": -82.9, "r²SCAN's_slowest_and_fastest_cells": [-92.5, -70.1]}, "400 °C": {"r²SCAN": -39.3, "r²SCAN+rVV10": -39.3, "PBEsol": -36.3, "HSE06": -39.0, "DD-PBE0": -40.2, "r²SCAN's_slowest_and_fastest_cells": [-45.5, -33.1]}}, "by_cell": {"cell 1": {"search": "6 paths that a learned potential proposed, 155 pulls and 6 bands met 155 sites and 25 converged saddles, in 9,405 force calls, of which the last 4,974 gained little or nothing.", "barrier_eV": {"r²SCAN": 7.81, "r²SCAN+rVV10": 7.82, "PBEsol": 7.4, "HSE06": 7.71, "DD-PBE0": 7.85}, "r²SCAN": {"lowest_site": {"film's_bonds_changed": {"broken": {"Mg–O": 8}, "made": {"Mg–O": 6}}, "neighbours_Å": "O 2.06, O 2.07, O 2.07, O 2.12, O 2.15, O 2.20, O 2.58, O 2.93", "guest's_Bader_charge_e": 2.72, "cell's_moment_μB": 0, "film's_strain_energy_eV": 9.01}, "highest_top": {"distance_from_the_lowest_site_Å": 5.4, "film's_bonds_changed_since_then": {"broken": {"Mg–O": 15}, "made": {"Mg–O": 14}}, "neighbours_Å": "O 1.96, O 2.06, O 2.10, O 2.12, O 2.12, O 2.25", "guest's_Bader_charge_e": 2.66, "cell's_moment_μB": 0, "lowest_empty_level": {"over_the_film's_valence_edge_eV": 1.13, "share_on_the_guest": 0.58}, "film's_strain_energy_eV": 11.13}, "hops": [{"top_eV": 3.11, "neighbours_at_the_top_Å": "O 1.99, O 2.03, O 2.08, O 2.27, O 2.28, O 2.37, O 2.80", "next_site_eV": 1.39, "neighbours_there_Å": "O 1.91, O 2.10, O 2.12, O 2.15, O 2.23, O 2.38", "guest_moves_Å": 2.2, "film's_largest_move_Å": 2.3}, {"top_eV": 5.03, "neighbours_at_the_top_Å": "O 1.98, O 2.05, O 2.11, O 2.17, O 2.28, O 2.32", "next_site_eV": 0.04, "neighbours_there_Å": "O 1.98, O 1.98, O 2.10, O 2.15, O 2.33, O 2.37, O 3.00", "guest_moves_Å": 0.8, "film's_largest_move_Å": 5.6, "lesser_sites_passed": 5}, {"top_eV": 3.99, "neighbours_at_the_top_Å": "O 1.97, O 1.99, O 2.00, O 2.15, O 2.39", "next_site_eV": 2.74, "neighbours_there_Å": "O 1.97, O 2.00, O 2.01, O 2.06, O 2.31, O 2.49", "guest_moves_Å": 2.2, "film's_largest_move_Å": 3.6, "lesser_sites_passed": 6}, {"top_eV": 7.81, "neighbours_at_the_top_Å": "O 1.96, O 2.06, O 2.10, O 2.12, O 2.12, O 2.25", "next_site_eV": 0.86, "neighbours_there_Å": "O 1.96, O 1.97, O 2.03, O 2.04, O 2.23", "guest_moves_Å": 4.6, "film's_largest_move_Å": 2.8, "lesser_sites_passed": 5}, {"top_eV": 6.05, "neighbours_at_the_top_Å": "O 1.91, O 1.97, O 2.02, O 2.11, O 2.22", "next_site_eV": 1.7, "neighbours_there_Å": "O 1.96, O 2.04, O 2.08, O 2.12, O 2.17, O 2.19", "guest_moves_Å": 2.9, "film's_largest_move_Å": 3.3, "lesser_sites_passed": 4}, {"top_eV": 4.65, "neighbours_at_the_top_Å": "O 2.00, O 2.02, O 2.05, O 2.06, O 2.28, O 2.90", "next_site_eV": 2.08, "neighbours_there_Å": "O 2.06, O 2.10, O 2.10, O 2.16, O 2.19, O 2.31, O 2.77", "guest_moves_Å": 2.9, "film's_largest_move_Å": 3.1}], "film's_bonds_changed_at_the_end": {"broken": {"Mg–O": 12}, "made": {"Mg–O": 11}}, "lasting_change_in_the_film_eV": -0.06}}, "cell 2": {"search": "6 paths that a learned potential proposed, 195 pulls and 6 bands met 147 sites and 43 converged saddles, in 12,220 force calls, of which the last 5,428 gained little or nothing.", "barrier_eV": {"PBEsol": 5.76, "HSE06": 6.2, "DD-PBE0": 6.35}, "r²SCAN": {"lowest_site": {"film's_bonds_changed": {"broken": {"Mg–O": 17}, "made": {"Mg–O": 15}}, "neighbours_Å": "O 1.96, O 2.06, O 2.12, O 2.14, O 2.18, O 2.23, O 2.97", "guest's_Bader_charge_e": 2.75, "cell's_moment_μB": 0, "film's_strain_energy_eV": 9.71}, "highest_top": {"distance_from_the_lowest_site_Å": 2.0, "film's_bonds_changed_since_then": {"broken": {"Mg–O": 9}, "made": {"Mg–O": 13, "Si–O": 1}}, "neighbours_Å": "O 1.96, O 2.03, O 2.05, O 2.13, O 2.18, O 2.86", "guest's_Bader_charge_e": 2.66, "cell's_moment_μB": 0, "lowest_empty_level": {"over_the_film's_valence_edge_eV": 1.47, "share_on_the_guest": 0.51}, "film's_strain_energy_eV": 11.5, "atoms_within_3.6_Å_of_the_guest_xyz": "O 0.76 1.01 1.50; O -0.07 -1.96 -0.52; O 1.90 -0.59 -0.49; O -1.42 1.57 0.29; O 0.85 1.90 -0.67; Si 0.05 2.49 0.71; Si 1.57 -2.18 -0.20; O -0.37 -1.47 2.43; Mg 2.74 1.12 0.12; Si -2.44 1.86 -1.07; O -2.66 -1.38 1.38; O -2.74 0.45 -1.82; Mg 1.66 -1.07 2.72; Mg -1.78 -2.85 -0.31; O 1.81 -2.57 1.31"}, "hops": [{"neighbours_at_the_top_Å": "O 1.96, O 2.03, O 2.05, O 2.13, O 2.18, O 2.86", "neighbours_there_Å": "O 2.04, O 2.04, O 2.10, O 2.12, O 2.17, O 2.25, O 2.29", "guest_moves_Å": 3.5, "film's_largest_move_Å": 3.0, "lesser_sites_passed": 2}, {"neighbours_at_the_top_Å": "O 2.02, O 2.06, O 2.15, O 2.16, O 2.20, O 2.27, O 2.45", "neighbours_there_Å": "O 2.03, O 2.10, O 2.13, O 2.15, O 2.19, O 2.31, O 2.35, O 2.85", "guest_moves_Å": 4.1, "film's_largest_move_Å": 1.7, "lesser_sites_passed": 8}, {"neighbours_at_the_top_Å": "O 1.98, O 2.01, O 2.10, O 2.17, O 2.25, O 2.42, O 2.92", "neighbours_there_Å": "O 1.91, O 2.05, O 2.12, O 2.16, O 2.26, O 2.28", "guest_moves_Å": 2.7, "film's_largest_move_Å": 1.9, "lesser_sites_passed": 2}, {"neighbours_at_the_top_Å": "O 1.95, O 2.08, O 2.12, O 2.16, O 2.29, O 2.57, O 2.76, O 2.85", "neighbours_there_Å": "O 1.91, O 2.10, O 2.11, O 2.17, O 2.28, O 2.46, O 2.60", "guest_moves_Å": 0.3, "film's_largest_move_Å": 1.3, "lesser_sites_passed": 1}, {"neighbours_there_Å": "O 2.06, O 2.08, O 2.12, O 2.15, O 2.27, O 2.28, O 2.33, O 2.99", "guest_moves_Å": 0.9, "film's_largest_move_Å": 1.8, "lesser_sites_passed": 1}, {"neighbours_at_the_top_Å": "O 2.02, O 2.03, O 2.04, O 2.13, O 2.25, O 2.48, O 2.90", "neighbours_there_Å": "O 2.00, O 2.04, O 2.08, O 2.15, O 2.19, O 2.27", "guest_moves_Å": 1.9, "film's_largest_move_Å": 0.7}], "film's_bonds_changed_at_the_end": {"broken": {"Mg–O": 19}, "made": {"Mg–O": 17}}, "lasting_change_in_the_film_eV": -0.1}}}, "run_times": ["further relaxations at one charge, in r²SCAN at the searches' cutoff, in our DFT code, 2 runs (111 atoms): 65 to 77 s each on one H100.", "a stretch of the search for hops, in r²SCAN at the searches' cutoff, in our DFT code, 4 runs (111 atoms): 355 to 749 s each on one H100.", "searches for saddles and their ends with a learned potential, and not DFT, 4 runs (111 atoms): 852 to 1,004 s each on one shared H100.", "saddles from proposed paths, in r²SCAN at the searches' cutoff, in our DFT code, 2 runs (111 atoms): 147 to 175 s each on one H100.", "single points in r²SCAN, with the search for lower states, in our DFT code, 8 runs (110 to 111 atoms): 126 to 558 s each on 8 vCPUs (AMD EPYC 9755).", "single points in r²SCAN, then r²SCAN+rVV10, then PBEsol, with the search for lower states, in our DFT code, 5 runs (111 atoms): 132 to 205 s each on 8 vCPUs (AMD EPYC 9755).", "single points in HSE06, then DD-PBE0, with the search for lower states, in our DFT code, 5 runs (111 atoms): 14 to 25 s each on one H100.", "relaxations of the film with the guest taken out, in r²SCAN at the searches' cutoff, in our DFT code, 2 runs (110 atoms): 449 to 530 s each on 4 vCPUs (AMD EPYC 9755)."]}